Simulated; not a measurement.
{"property": "adsorption energy", "adsorbate": "Ti(OiPr)4", "adsorbate_name": "tetraisopropoxotitanium", "adsorbate_formula": "C12H28O4Ti", "surface": "bare Ir(111)", "series": ["Adsorption of compounds of Ti on bare Ir(111), changing the ligands", "Adsorption of Ti(OiPr)4 on the close-packed faces of bare metals, changing the metal"], "definition": "The energy of the slab with one adsorbate, less those of the relaxed clean slab and the free adsorbate, so that a negative one means binding. It has no zero-point, thermal or spin–orbit term.", "method": "Plane-wave PAW DFT, with a dipole correction and Gaussian smearing of 0.2 eV, extrapolated to none. r²SCAN+rVV10 relaxed the slabs at a cutoff of 570 eV with a shifted 2×2 mesh, and their energies are single points with a shifted 3×3 mesh. rev-vdW-DF2 and vdW-DF2 each relaxed the lowest structure and its references again, with no search of its own (so a looser form may be lower in it) and with the slab scaled to its own lattice, at 510 eV (570 for vdW-DF2). The free adsorbate is in a box, at Γ with 0.01 eV of smearing, relaxed from a conformer that the learned potential OrbMol chose. The DFT code's cutoffs are the middle of a smooth edge, and its single points have its search for lower electronic states. The slab's runs have no spin, and that with the adsorbate was tested for a magnetic state.", "slab": "The slab was cut from the bulk crystal, with 4 atomic layers. The lowest 2 are held at the bulk's places. Its pattern was then repeated in a wider cell. Its cell has 100 Ir, and one adsorbate on one side, which is 0.63 per nm².", "search": "The learned potential PET-MAD with D3 and another learned potential proposed poses from 240 starts and 48 further moves. DFT took a few steps in 10 trials, and went on to relax 4. The search was for the whole molecule, and didn't look for its reactions, whose products may lie much lower. Starts were put in contact, so a barrier may lie between the gas and a structure here.", "known_errors": "Against 16 measured energies of NH₃ and small organic molecules on Cu, Ag, Au and Pt, r²SCAN+rVV10 failed our check. It missed them by 0.22 eV on average (31% of their mean), always binding too strongly, and changes between like cases by 0.22 eV (42%). The other methods' errors in the energies were 11% in rev-vdW-DF2, 34% in vdW-DF2 and 55% in RPBE (4 cases). None of those adsorbates had Ti. Against the RPA on its own structures, on Cu, Ru, Mo and TiN, r²SCAN+rVV10 bound molecules more strongly by 0.42 eV on average (44%, in 38 cases), and atoms and radicals by 0.45 eV (12%, in 17). rev-vdW-DF2 did so by 21% and 13%. In 70 random cases, two searches that were at least as thorough as this one differed by over 0.05 eV in five (by up to 1.2 eV, or about 50%), and in a sixth only one of them found a minimum with the molecule whole. So a lower structure is missed in a few per cent or more. In 25 cases, 1.3 to 2 times the area moved the energy by 0.02 eV on average (1%), and 0.19 at most. On ten metallic faces two more held layers moved CO's and O's energies by 0.06 eV on average (2%), and by 0.13 at most. ", "adsorption_energy_eV": {"r²SCAN+rVV10": -2.69, "rev-vdW-DF2": -2.06, "vdW-DF2": -1.32}, "agreement": "The 3 functionals agree on the sign. They span 1.37 eV, or 51% of r²SCAN+rVV10's value.", "log10_of_the_desorption_rate_per_s": {"about": "Only an estimate, which takes the binding energy for the barrier. Its prefactor of 1e16 per second is assumed, and could be off by two or three powers of ten. Each 0.1 eV of error in the energy is about another, and r²SCAN+rVV10 mostly binds too strongly, so the true rate is probably higher, and may lie outside the range. A reaction may come first.", "150 °C": {"r²SCAN+rVV10": -16, "range_over_the_functionals": [-16, 0]}, "300 °C": {"r²SCAN+rVV10": -8, "range_over_the_functionals": [-8, 4]}}, "in_r²SCAN+rVV10": {"geometry": {"about": "A bond here is a distance within 0.4 Å of the sum of two covalent radii, or 0.3 Å with H.", "binding": "3 of its O are each bonded to 1 Ir of the surface.", "bonds_to_the_surface": {"adsorbate O (which had bonds to 1 C and 1 Ti) to surface Ir": {"ang": [2.18, 2.18, 2.18], "bond_index_ICOBI": [0.25, 0.25, 0.25]}}, "height_of_its_lowest_O_over_the_outermost_Ir_ang": 2.25, "its_most_changed_bonds_free_and_adsorbed_ang": {"Ti–O": [[1.801, 1.873], [1.806, 1.872], [1.814, 1.869], [1.796, 1.793]], "C–O": [[1.413, 1.443], [1.412, 1.439], [1.413, 1.44], [1.41, 1.417]], "C–H": [[1.099, 1.122], [1.099, 1.117], [1.099, 1.117], [1.09, 1.096]]}, "largest_move_in_the_slab_but_for_H_ang": {"Ir": 0.11}, "shortest_distance_to_its_periodic_images_ang": 5.29}, "parts_of_the_energy_eV": {"straining_the_slab": 0.28, "straining_the_adsorbate": 0.68, "between_its_periodic_images_without_the_slab": -0.01, "joining_the_two_in_those_shapes": -3.64}, "rVV10's_term_within_the_whole_eV": -1.51, "bader_charges_e": {"net_on_the_adsorbate's_atoms": 0.13, "at_its_closest_bonds_before_and_after": {"adsorbate O (which had bonds to 1 C and 1 Ti)": [-1.17, -1.12], "surface Ir": [-0.07, 0.06]}}, "dipole_of_the_free_adsorbate_debye": 1.78, "work_function_clean_and_covered_eV": [5.62, 3.72], "d_band_centre_of_the_clean_site_from_the_fermi_level_eV": {"Ir": -2.31}, "other_relaxed_structures": [{"binding": "3 of its O are each bonded to 1 Ir of the surface.", "closest_bonds": ["adsorbate O (which had bonds to 1 C and 1 Ti) to surface Ir, 2.17 Å", "adsorbate O (which had bonds to 1 C and 1 Ti) to surface Ir, 2.18 Å"], "energy_from_the_same_zero_eV": -2.64}, {"binding": "2 of its O are each bonded to 1 Ir of the surface; its Ti is bonded to 1 Ir of the surface.", "closest_bonds": ["adsorbate O (which had bonds to 1 C and 1 Ti) to surface Ir, 2.15 Å", "adsorbate O (which had bonds to 1 C and 1 Ti) to surface Ir, 2.16 Å"], "energy_from_the_same_zero_eV": -2.58}], "structure": {"about": "In Å, from the slab's nearest atom, with z along the outward normal.", "cell_ang": [[13.555, 0.0, 0.0], [-6.777, 11.739, 0.0], [0.0, 0.0, 31.0]], "adsorbate": ["Ti 1.38 -3.91 2.60", "C 2.11 -2.65 6.34", "C 1.67 -4.00 5.78", "C 0.44 -4.50 6.52", "O 1.41 -3.91 4.39", "H 2.97 -2.25 5.79", "H 1.29 -1.93 6.27", "H 2.39 -2.76 7.38", "H 2.49 -4.72 5.91", "H -0.39 -3.81 6.40", "H 0.13 -5.48 6.17", "H 0.67 -4.58 7.59", "C -0.60 -1.36 3.72", "C 0.60 -0.94 2.90", "C 1.64 -0.11 3.61", "O 1.22 -2.07 2.28", "H -1.30 -1.93 3.09", "H -0.30 -1.98 4.57", "H -1.13 -0.48 4.08", "H 0.20 -0.31 2.06", "H 2.42 0.19 2.90", "H 1.19 0.79 4.02", "H 2.11 -0.68 4.41", "C -1.88 -5.54 3.80", "C -0.77 -6.08 2.93", "C 0.26 -6.96 3.59", "O -0.13 -4.96 2.27", "H -2.39 -6.36 4.30", "H -1.48 -4.86 4.56", "H -2.60 -5.00 3.18", "H -1.24 -6.67 2.11", "H 0.80 -6.44 4.38", "H 0.98 -7.31 2.84", "H -0.23 -7.84 4.02", "C 4.31 -6.20 3.68", "C 4.31 -4.90 2.93", "C 4.68 -3.67 3.72", "O 3.03 -4.73 2.28", "H 5.29 -6.38 4.12", "H 4.07 -7.03 3.01", "H 3.56 -6.18 4.48", "H 5.05 -4.99 2.10", "H 5.73 -3.75 4.04", "H 4.59 -2.77 3.10", "H 4.06 -3.57 4.61"], "nearest_atoms_of_the_slab": ["Ir 0.00 0.00 0.00", "Ir 5.46 -4.72 0.00", "Ir -1.36 -7.09 0.00", "Ir -0.03 -4.75 0.11", "Ir 1.37 -2.31 0.11", "Ir 2.78 -4.75 0.12", "Ir 1.38 -7.11 0.01", "Ir 2.75 0.00 0.01", "Ir 4.09 -7.10 0.00", "Ir -1.38 -2.36 0.01", "Ir 4.11 -2.34 0.01", "Ir -2.72 -4.72 0.01", "Ir 6.80 -7.07 0.01", "Ir -4.06 -7.07 0.02", "Ir 1.37 2.33 0.02", "Ir -2.70 -0.02 0.02", "Ir 0.02 -9.42 0.02", "Ir -1.34 2.33 0.01", "Ir 8.15 -4.72 0.02", "Ir -2.70 -9.42 0.02", "Ir 6.79 -2.37 0.02"]}}, "as_the_other_functionals_relaxed_it": {"rev-vdW-DF2": {"lattice_longer_by_percent": 0.6, "bond_from_its_O_to_Ir_ang": 2.21}, "vdW-DF2": {"lattice_longer_by_percent": 4.0, "binding": "1 of its O is bonded to 1 Ir of the surface.", "bond_from_its_O_to_Ir_ang": 2.43}}, "orbital_levels_from_the_vacuum_eV": {"about": "An empty level within 1.2 eV of the vacuum is left out.", "r²SCAN+rVV10": {"free_adsorbate": {"highest_filled": -6.15, "lowest_empty": -1.46}}}, "runs_below": "They are those on the slab with its adsorbate, and any that ran out of memory. The references' had like inputs, and are left out with their warnings. The first steps were stopped after six on purpose, which the DFT code can call a failure.", "run_times": ["relaxations with a learned potential, and not DFT (145 atoms): 50 s on one shared H100.", "search for poses with the learned potential PET-MAD-S 1.6.0 and D3 (145 atoms): 1,691 s on 16 vCPUs (AMD EPYC).", "run in the DFT code that needed more memory, 10 runs: 121 to 441 s each on 8 vCPUs (AMD EPYC, Intel Xeon).", "r²SCAN+rVV10 first steps from several poses in the DFT code, 3 runs (145 atoms): 925 to 1,937 s each on 16 vCPUs (AMD EPYC, Intel Xeon).", "r²SCAN+rVV10 relaxation, 4 runs (145 atoms): 128 to 1,704 s each on 16 vCPUs (AMD EPYC, Intel Xeon).", "r²SCAN+rVV10 single point, 4 runs (145 atoms): 431 to 1,876 s each on 32 vCPUs (AMD EPYC, Intel Xeon).", "rev-vdW-DF2 relaxation (145 atoms): 784 s on 16 vCPUs (AMD EPYC).", "rev-vdW-DF2 single point (145 atoms): 128 s on 32 vCPUs (Intel Xeon).", "vdW-DF2 relaxation (145 atoms): 3,515 s on 16 vCPUs (Intel Xeon).", "vdW-DF2 single point (145 atoms): 206 s on 32 vCPUs (Intel Xeon)."]}